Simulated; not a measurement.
{"formula": "ScInTe3", "space_group": "Cmc2_1", "property": "second-order optical susceptibility", "method": {"name": "r²SCAN perturbation theory to third order, for the electrons at low frequency with the ions held, on the structure from r²SCAN+rVV10", "program": "The DFT code, with our own scripts for the figures over directions", "known_error": "In our tests on CdTe, ZnGeP₂, GaAs and ZnO, whose gaps in r²SCAN are under 1.5 eV, the largest entries were 1.2, 1.2, 1.35 and 3.2 times those measured with infrared light (ZnO's by Zu et al., arXiv:2304.14532), and a smaller entry was far rougher."}, "notes": ["The response has local fields but no excitons, and keeps r²SCAN's own gap, which is about 0.8 eV on its k-mesh, though a mesh can miss the band edges.", "d is half of χ⁽²⁾, in Voigt's notation with x, y and z along a, b and c. Symmetry, and Kleinman's at low frequency, gives the entries that aren't listed, and all change sign in the inverted crystal.", "A powder's d is Kurtz and Perry's root mean square over orientations, which ignores phase matching. The largest d is a size, without its sign.", "If spin–orbit coupling, which this response leaves out, makes the real gap narrower than r²SCAN's is without it, the electrons' response is probably larger, and if it closes or inverts the gap these values don't hold.", "The remaining notes are on the crystal's structure and ground state.", "Without spin–orbit coupling, a narrow gap in r²SCAN+rVV10 of a compound of Sb, Te, Hg or Tl can be too wide as well as too narrow.", "With spin–orbit coupling a gap in r²SCAN+rVV10 is usually too narrow, so it needn't be nearer the real one than the gap without."], "values": {"powder_d_pm_per_V": 50.1, "largest_d_with_pump_and_harmonic_polarised_alike_pm_per_V": 73.5, "light_polarised_for_that_d": "along c", "d_pm_per_V": {"d33": -73.5, "d31": 66.2, "d32": 27.9}, "refractive_indices_for_light_polarised": {"along a": 3.184, "along b": 2.746, "along c": 3.364}, "miller_ratio_pm_per_V": 0.077}, "structure": {"cell": {"a": 4.281, "b": 21.829, "c": 7.065}, "sites": [["Sc", "4a", 0, 0.1675, 0], ["In", "4a", 0, 0.3809, 0.0804], ["Te", "4a", 0, 0.0582, 0.7542], ["Te", "4a", 0, 0.2683, 0.2816], ["Te", "4a", 0, 0.3964, 0.695]], "relaxed_in": "r²SCAN+rVV10", "starting_structure": "a calculated one from the Alexandria database"}, "ground_state": {"method": "r²SCAN+rVV10", "program": "dft", "energy_above_hull_meV_per_atom": 18, "magnetic_order": "none"}, "notes_on_the_results": {"notes": ["Miller's ratio is the powder's d over the cube of the mean linear susceptibility. The run bounds its own numerical error at 0.06 pm/V in an entry of d."]}, "run_times": {"this_property": ["r²SCAN DFPT Raman tensors and χ⁽²⁾ with their ground state (10 atoms, 36 k-points, 288-point k-mesh for the density and further k-points of its own for the field's response): 20 min on 16 vCPUs (AMD EPYC)."]}}